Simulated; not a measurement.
{"formula": "CsPa(AsO4)2", "space_group": "P-3m1", "property": "electric field gradients and quadrupole couplings", "method": {"name": "r²SCAN", "program": "dft", "known_error": "In our tests on 74 crystals, 83 quadrupole couplings of various elements lay typically 10% from the measured ones, and within 25% four times in five, though small ones can be far off."}, "notes": ["The gradients are for atoms at rest. Vzz is the tensor's principal value of largest size. A coupling is the size of eQVzz/h, for the isotope's tabulated quadrupole moment Q (Stone, IAEA, INDC(NDS)-0833, 2021). A site's number counts its element's sites in the structure's order. The gradients are calculated with harder PAW data than usual, which can change the gradients at elements other than Pa by about a tenth.", "Spin–orbit coupling is left out, which can move the gradients at and beside Pa. In our tests it moved some heavy elements' by next to nothing, and Bi's in Bi₂Se₃ by over half.", "The remaining notes are on the crystal's structure and ground state.", "Few compounds of Pa have been made, so a missing competing phase is likelier than usual.", "Where empty 5f levels set the gap, that in r²SCAN can be far narrower than a hybrid functional's, and we haven't tested it against measurement.", "With spin–orbit coupling a gap in r²SCAN is usually too narrow, so it needn't be nearer the real one than the gap without."], "structure": {"cell": {"a": 5.707, "c": 8.817}, "sites": [["Cs", "1a", 0, 0, 0], ["Pa", "1b", 0, 0, 0.5], ["As", "2d", "1/3", "2/3", 0.2763], ["O", "2d", "1/3", "2/3", 0.0919], ["O", "6i", 0.1751, 0.8249, 0.3546]], "relaxed_in": "r²SCAN", "starting_structure": "a calculated one from the Alexandria database"}, "values": {"sites": {"Cs": {"Vzz_1e21_V_per_m2": 6.76, "asymmetry": 0.0, "isotope": "133Cs", "quadrupole_coupling_size_MHz": 0.561, "highest_NQR_line_MHz": 0.12}, "Pa": {"Vzz_1e21_V_per_m2": -0.86, "asymmetry": 0.0, "Vzz_axis": "along c"}, "As": {"Vzz_1e21_V_per_m2": -13.0, "asymmetry": 0.0, "isotope": "75As", "quadrupole_coupling_size_MHz": 97.7, "highest_NQR_line_MHz": 48.8}, "O1": {"Vzz_1e21_V_per_m2": 14.7, "asymmetry": 0.0, "isotope": "17O", "quadrupole_coupling_size_MHz": 9.07, "highest_NQR_line_MHz": 2.72}, "O2": {"Vzz_1e21_V_per_m2": 11.7, "asymmetry": 0.01, "isotope": "17O", "quadrupole_coupling_size_MHz": 7.27, "highest_NQR_line_MHz": 2.18}}}, "ground_state": {"method": "r²SCAN", "program": "dft", "energy_above_hull_meV_per_atom": 0, "magnetic_order": "none"}, "run_times": {"this_property": ["r²SCAN single point with electric field gradients (12 atoms, 240 k-points, 800 eV cutoff): 44 s on 4 vCPUs (Intel Xeon)."]}}